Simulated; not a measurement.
{"formula": "Sc4Ni2PtAu", "space_group": "R-3m", "property": "optical response and colour of a metal", "method": {"name": "r²SCAN", "program": "dft", "known_error": "In our tests on 21 metals, its reflectance near 633 nm missed the measured one by 4 percentage points in the median, but by 19 to 28 in copper, TiN and AuAl₂, and in an earlier test by 38 in VN."}, "notes": ["The spectrum is that of independent particles, without local fields or spin–orbit coupling. The free electrons' damping isn't calculated, but taken as 0.1 eV. The transitions between bands are smeared by 0.1 eV, and their lifetimes, which would smooth peaks and dips, are left out.", "A reflectance is a flat surface's at normal incidence, and the colour is that of its mirror reflection in daylight. They and ε are means over polarisations. The film is free-standing and has that mean ε, and the sunlight is AM1.5G. The sphere is far smaller than the wavelength, and a value for a range is a mean over photon energy. The dip is the lowest clear local minimum from 390 to 750 nm, and its place is only rough.", "These are the figures of the magnetic order that is given, and can change much with that order. The plasma energy and colour can be far off if the moments are false.", "The lowest plasmon is taken as the first energy at which ε₁ rises through zero with an ε₂ under 2, or under 5 if that zero is sharp. The strongest peak of energy loss can lie far higher. Over 8 eV ε₁ often grazes zero, so the plasmon can be many eV wide, and another zero could have counted. Its energy hasn't been tested against measurement."], "caution": "The crystal's structure or ground state is in some doubt; see the notes after the results.", "structure": {"cell": {"a": 4.591, "c": 22.582}, "sites": [["Sc", "6c", 0, 0, 0.1227], ["Sc", "6c", 0, 0, 0.3734], ["Ni", "6c", 0, 0, 0.2527], ["Pt", "3a", 0, 0, 0], ["Au", "3b", 0, 0, 0.5]], "relaxed_in": "r²SCAN", "starting_structure": "a calculated one from the Alexandria database"}, "values": {"unscreened_plasma_energy_of_free_electrons_eV": 4.75, "polarisation_of_plasmon_and_onset": "none, as they are those of the mean ε", "lowest_plasmon_eV": 12.48, "interband_onset_eV": null, "reflectance_percent": {"450 nm": 31, "550 nm": 38, "633 nm": 43, "650 nm": 45}, "permittivity_at_633_nm": {"ε1": -1.7, "ε2": 7.5}, "dip_in_reflectance": {"wavelength_nm": 440, "reflectance_percent": 31}, "interband_ε2": {"0.5 eV": 93, "0.75 eV": 25, "1 eV": 16, "1.25 eV": 9.1, "1.5 eV": 6.9, "2 eV": 7.3, "3 eV": 7.6, "5 eV": 11}, "plasmonic_quality_−ε1/ε2_at_633_nm": 0.23, "colour_CIELAB": {"L*": 68, "a*": 1, "b*": 9, "C*": 9}, "sunlight_absorbed_by_an_opaque_piece_percent": 39, "daylight_through_a_10_nm_film_percent": 48, "width_of_hyperbolic_range_eV": 0.0, "absorption_of_a_small_sphere_in_water_um2_per_um3": {"400 to 700 nm": 25, "700 to 1350 nm": 8.4}, "mean_interband_ε2_from_800_to_2500_nm": 22}, "ground_state": {"method": "r²SCAN", "program": "dft", "energy_above_hull_meV_per_atom": 24, "magnetic_order": "antiferromagnetic", "kind_of_order_is_decided_in_this_method": false}, "notes_on_the_results": {"notes": ["The free electrons' plasma energy is 4.75 eV (4.8 across c and 4.7 along c). The mean ε₁ first rises through zero at 2.17 eV, but with an ε₂ of 7.9 that is too damped to count as a plasmon. The lowest zero that is sharp, or has little loss, is the plasmon at 12.48 eV.", "Up to 8 eV, the mean ε₂ of the transitions between bands has local peaks of 12 at 3.7 eV and 11 at 5.1 eV. It is already over 1 at 0.3 eV, the lowest energy that is looked at, so no onset is given. A clear window, in which it stays under 1 just above the plasmon, is looked for only where the plasmon lies under 5 eV.", "At 633 nm, depending on the polarisation, it reflects 42% across c and 44% along c, a contrast of 2 points.", "Between 0.5 and 5 eV, a small sphere of it in water absorbs with its most prominent peak at 1.83 eV, where its cross-section for each volume is 28 μm² per μm³ and ε is −3.2 + 6.8i for the polarisation that absorbs most. By 5 eV that cross-section has risen further, to 40. The sphere's plasmon needs ε₁ near −3.5 and a small ε₂.", "The remaining notes are on the crystal's structure and ground state.", "The magnetic order is undecided, since the lowest states are too close to rank with confidence. Only some starts reach its moments, and DFT often gives such a metal moments that the real one lacks, so this one's may not be real."]}, "run_times": {"this_property": ["r²SCAN single point with independent-particle optics (8 atoms, 864 k-points, 137 bands, k·p interpolation between the k-points, spin-polarised): 1.8 min on 16 vCPUs (AMD EPYC)."]}}